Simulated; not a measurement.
{"property": "core-level binding energies and their shifts (XPS)", "surface": "bare Ir(111)", "species": "BMe3 (trimethylborane), after a reaction on the surface. It is split into C2H6B (bonded to the surface's Ir) and CH3 (bonded to the surface's Ir). Within the adsorbate 1 B–C bond opened.", "series": ["Core levels of the products of the adsorption of compounds of B on bare Ir(111), changing the ligands", "Core levels of the products of the adsorption of the compounds MMe3 on bare Ir(111), changing the central atom M", "Core levels of the products of the adsorption of BMe3 on the close-packed faces of bare metals, changing the metal"], "slab": "The slab was cut from the bulk crystal, with 4 atomic layers. The lowest 2 are held at the bulk's places. Here its cell has 64 Ir, B, 3 C and 9 H in all, on 1.02 nm², which makes 0.98 of the added species per nm².", "definition": "A binding energy is the energy that takes one electron out of that atom's core shell, with the other electrons relaxed and the nuclei held, as in the main line of an X-ray photoelectron spectrum (XPS). It counts from the Fermi level. For a shift from a gas, the clean face's work function is added. A shift is this line less the other, so that a positive one is a higher binding energy. Its initial-state part is the change in the depth of the shell's Kohn–Sham level without a hole, and its final-state part is the rest, which is negative where the hole is better screened. Satellites, multiplets and vibrations are left out.", "method": "Plane-wave PAW DFT in VASP 6.6.1, in r²SCAN, RPBE and PBEsol, all on that one structure, with a cutoff of 450 eV, real-space projectors, Gaussian smearing of 0.15 eV, a shifted 3×3 mesh, and the Coulomb kernel cut off across the vacuum. The PAW files are Ir, B, C and H. Each energy is the difference of two self-consistent total energies, with and without the hole (ΔSCF). The hole is spherical and has no spin, and the rest of the core is frozen. The runs have no spin. The electron goes to the Fermi level. Our own classical correction, for a charge and its mirror image with the calculated dipole, takes out the repulsion of the hole's periodic images. Charges are Bader's, from critic2, and count the hole's own. They're only a rough guide to a shift, since a hole makes its atom's basin swell, and the border between two atoms of one element moves easily. So a species' gain of Bader electrons overstates what the hole draws from the slab, most of all where its atom is bonded to the surface. A bond here is a distance within about 0.4 Å of the sum of two covalent radii.", "scale": "The calculation gives only differences, so each functional is made to match one measured line of each element, which no shift depends on: B 1s at 199.98 eV in BCl3 gas (as given by Beach, 1985); C 1s at 290.84 eV in CH4 gas (as given by Wang and Chong, 2025); Ir 4f7/2 at 60.8 eV from the Fermi level in iridium (as given by the X-Ray Data Booklet).", "known_errors": "Our lab check was on faces of metals, clean and with atoms or small molecules. r²SCAN missed 19 measured shifts of the substrate's own top atoms by 0.07 eV on average, or 20% of their mean size (RPBE by 0.06 eV and PBEsol by 0.06 eV), and by 0.1 at most, and had the right sign in 15 of the 15 of 0.2 eV or more. It missed 34 binding energies by 0.20 eV on average, or 0.05% (RPBE by 0.26 eV and PBEsol by 0.27 eV), and by 0.7 at most. In a change of those from one species or surface to another it missed by 0.29 eV, or 23% of the changes' mean size. That met our own marks. It had no case like this one, with such a species on this sort of substrate, so these values' errors may be larger. On the molecules by which we chose the PAW files, r²SCAN's shifts differed on average from those of all-electron PySCF, whose whole core relaxes, by 0.10 eV for B (3%; 5 molecules; 0.12 eV in the final-state part alone) and 0.05 eV for C (1%; 10 molecules; 0.03 eV in the final-state part alone). No all-electron calculation has tested the frozen core of Ir. In tests on Al, Cu or Ru, a line moved by 0.02 eV on average and 0.07 at most with the holes twice as far apart, at the same coverage (6 holes, in PBEsol); by 0.01 eV on average and 0.02 at most with a finer k-mesh (6 holes, in PBEsol); by 0.04 eV on average and 0.14 at most with a cutoff of 600 eV and exact projectors (6 holes, in r²SCAN). At the top of a tall species the holes' distance moved one by 0.11 eV. No thicker slab of a metal was tested. No shift of a surface species from a free molecule was checked against measurements, and such a one also has the error of the face's vacuum level. The lines are for this coverage, and include the field of the species in the other cells. In three PBEsol tests outside metals, a quarter of the coverage moved a line by 0.14 to 0.37 eV, or 14 to 27% of the species' change to the vacuum level. A line also depends on its structure: bonds 0.02 Å shorter moved one molecule's Hf 4f by 0.22 eV.", "substrate": {"about": "Its own lines are of a hole in a supercell of 64 atoms of the bulk crystal, at the slab's calculated lattice. The scales' crystals have lattices of their own, so even a pure metal's line can differ a little from the one that sets its scale.", "binding_energy_eV": {"Ir 4f7/2": {"r²SCAN": 60.81, "RPBE": 60.81, "PBEsol": 60.81}}, "clean_face's_work_function_eV": {"r²SCAN": 5.56, "RPBE": 5.35, "PBEsol": 5.64}, "work_function_with_the_species_in_r²SCAN_eV": 4.72}, "lines": [{"line": "B 1s", "atom": "B1", "which_is": "B in C2H6B, bonded to 2 C, and to 3 Ir of the surface", "atoms_like_it_with_itself": 1, "bond_lengths_ang": {"C": [1.6, 1.63], "surface Ir": [2.17, 2.28, 2.53]}, "height_over_the_clean_face's_outermost_heavy_atom_ang": 1.8, "binding_energy_eV": {"r²SCAN": 188.38, "RPBE": 188.75, "PBEsol": 188.73}, "shifts": [{"from": "free BMe3's B bonded to 3 C", "eV": {"r²SCAN": -1.97, "RPBE": -2.07, "PBEsol": -1.79}, "initial-state_part_in_r²SCAN_eV": 2.09, "final-state_part_in_r²SCAN_eV": -4.06}], "in_r²SCAN": {"bader_charge_without_and_with_the_hole_e": [1.36, -0.13], "species'_gain_of_bader_electrons_with_the_hole": 1.3, "correction_for_the_hole's_images_already_included_eV": 0.0}}, {"line": "C 1s", "atom": "C2", "which_is": "C in CH3, bonded to 3 H, and to 2 Ir of the surface", "atoms_like_it_with_itself": 1, "bond_lengths_ang": {"H": [1.09, 1.09, 1.19], "surface Ir": [2.12, 2.34]}, "height_over_the_clean_face's_outermost_heavy_atom_ang": 1.9, "binding_energy_eV": {"r²SCAN": 283.99, "RPBE": 284.05, "PBEsol": 284.1}, "shifts": [{"from": "free BMe3's C bonded to 3 H and B", "eV": {"r²SCAN": -0.34, "RPBE": -0.48, "PBEsol": -0.21}, "initial-state_part_in_r²SCAN_eV": 3.32, "final-state_part_in_r²SCAN_eV": -3.66}], "in_r²SCAN": {"bader_charge_without_and_with_the_hole_e": [-0.25, -1.06], "species'_gain_of_bader_electrons_with_the_hole": 0.79, "correction_for_the_hole's_images_already_included_eV": -0.01}}, {"line": "C 1s", "atom": "C3", "which_is": "C in C2H6B, bonded to 3 H and B, and to Ir of the surface", "atoms_like_it_with_itself": 1, "bond_lengths_ang": {"H": [1.09, 1.09, 1.14], "B": [1.63], "surface Ir": [2.4]}, "height_over_the_clean_face's_outermost_heavy_atom_ang": 2.4, "binding_energy_eV": {"r²SCAN": 283.48, "RPBE": 283.54, "PBEsol": 283.55}, "shifts": [{"from": "free BMe3's C bonded to 3 H and B", "eV": {"r²SCAN": -0.85, "RPBE": -0.99, "PBEsol": -0.76}, "initial-state_part_in_r²SCAN_eV": 2.22, "final-state_part_in_r²SCAN_eV": -3.07}], "in_r²SCAN": {"bader_charge_without_and_with_the_hole_e": [-0.66, -1.36], "species'_gain_of_bader_electrons_with_the_hole": 0.63, "correction_for_the_hole's_images_already_included_eV": -0.03}}, {"line": "C 1s", "atom": "C4", "which_is": "C in C2H6B, bonded to 3 H and B", "atoms_like_it_with_itself": 1, "bond_lengths_ang": {"H": [1.09, 1.1, 1.1], "B": [1.6]}, "height_over_the_clean_face's_outermost_heavy_atom_ang": 3.0, "binding_energy_eV": {"r²SCAN": 282.92, "RPBE": 283.0, "PBEsol": 282.96}, "shifts": [{"from": "free BMe3's C bonded to 3 H and B", "eV": {"r²SCAN": -1.4, "RPBE": -1.53, "PBEsol": -1.34}, "initial-state_part_in_r²SCAN_eV": 1.17, "final-state_part_in_r²SCAN_eV": -2.57}], "in_r²SCAN": {"bader_charge_without_and_with_the_hole_e": [-0.6, -1.33], "species'_gain_of_bader_electrons_with_the_hole": 0.57, "correction_for_the_hole's_images_already_included_eV": -0.08}}, {"line": "Ir 4f7/2", "atom": "Ir5", "which_is": "surface Ir bonded to H and 9 Ir, and to C and B of the species", "atoms_like_it_with_itself": 1, "bond_lengths_ang": {"H": [1.96], "Ir": "2.69 to 2.75", "species C": [2.4], "species B": [2.53]}, "height_over_the_clean_face's_outermost_heavy_atom_ang": 0.1, "binding_energy_eV": {"r²SCAN": 60.66, "RPBE": 60.66, "PBEsol": 60.67}, "shifts": [{"from": "the substrate's own line", "eV": {"r²SCAN": -0.15, "RPBE": -0.15, "PBEsol": -0.14}, "initial-state_part_in_r²SCAN_eV": -0.18, "final-state_part_in_r²SCAN_eV": 0.03}], "in_r²SCAN": {"bader_charge_without_and_with_the_hole_e": [0.07, -0.08], "correction_for_the_hole's_images_already_included_eV": 0.0}}, {"line": "Ir 4f7/2", "atom": "Ir6", "which_is": "surface Ir bonded to 9 Ir, and to C and B of the species", "atoms_like_it_with_itself": 1, "bond_lengths_ang": {"Ir": "2.69 to 2.84", "species C": [2.12], "species B": [2.28]}, "height_over_the_clean_face's_outermost_heavy_atom_ang": 0.2, "binding_energy_eV": {"r²SCAN": 60.56, "RPBE": 60.57, "PBEsol": 60.55}, "shifts": [{"from": "the substrate's own line", "eV": {"r²SCAN": -0.25, "RPBE": -0.24, "PBEsol": -0.25}, "initial-state_part_in_r²SCAN_eV": -0.43, "final-state_part_in_r²SCAN_eV": 0.18}], "in_r²SCAN": {"bader_charge_without_and_with_the_hole_e": [-0.02, -0.18], "correction_for_the_hole's_images_already_included_eV": 0.0}}, {"line": "Ir 4f7/2", "atom": "Ir7", "which_is": "surface Ir bonded to H and 9 Ir, and to C of the species", "atoms_like_it_with_itself": 1, "bond_lengths_ang": {"H": [1.83], "Ir": "2.67 to 2.78", "species C": [2.34]}, "height_over_the_clean_face's_outermost_heavy_atom_ang": 0.0, "binding_energy_eV": {"r²SCAN": 60.66, "RPBE": 60.65, "PBEsol": 60.66}, "shifts": [{"from": "the substrate's own line", "eV": {"r²SCAN": -0.15, "RPBE": -0.16, "PBEsol": -0.15}, "initial-state_part_in_r²SCAN_eV": -0.22, "final-state_part_in_r²SCAN_eV": 0.07}], "in_r²SCAN": {"bader_charge_without_and_with_the_hole_e": [0.02, -0.14], "correction_for_the_hole's_images_already_included_eV": 0.0}}, {"line": "Ir 4f7/2", "atom": "Ir8", "which_is": "surface Ir bonded to 9 Ir, and to B of the species", "atoms_like_it_with_itself": 1, "bond_lengths_ang": {"Ir": "2.70 to 2.76", "species B": [2.17]}, "height_over_the_clean_face's_outermost_heavy_atom_ang": 0.1, "binding_energy_eV": {"r²SCAN": 60.37, "RPBE": 60.38, "PBEsol": 60.38}, "shifts": [{"from": "the substrate's own line", "eV": {"r²SCAN": -0.44, "RPBE": -0.43, "PBEsol": -0.43}, "initial-state_part_in_r²SCAN_eV": -0.53, "final-state_part_in_r²SCAN_eV": 0.09}], "in_r²SCAN": {"bader_charge_without_and_with_the_hole_e": [-0.19, -0.34], "correction_for_the_hole's_images_already_included_eV": 0.0}}], "agreement_of_the_functionals": {"shifts_whose_sign_they_agree_on": 8, "shifts_whose_sign_they_disagree_on": 0, "their_mean_span": "0.13 eV, or 19% of the shifts' mean size"}, "clean_face's_top_atoms'_binding_energies_in_r²SCAN_eV": ["Ir bonded to 9 Ir, 0.0 Å deep: 60.34", "Ir bonded to 12 Ir, 2.2 Å deep: 60.96"], "structure": {"about": "In Å, with z along the outward normal. The atoms with lines are numbered, and the rest of the species and the slab's nearest atoms follow.", "cell_ang": [[10.844, 0.0, 0.0], [-5.422, 9.391, 0.0], [0.0, 0.0, 21.0]], "atoms": ["B1 0.00 0.00 0.00", "C2 -0.96 -2.69 0.11", "C3 -1.33 0.69 0.64", "C4 1.05 -0.36 1.16", "Ir5 -1.67 0.78 -1.73", "Ir6 -0.31 -1.60 -1.59", "Ir7 -1.64 -3.94 -1.75", "Ir8 1.05 0.76 -1.74", "H 1.48 0.56 1.56", "H 1.88 -1.00 0.85", "H 0.53 -0.86 1.99", "H -1.68 -2.13 0.71", "H -1.52 -3.74 0.06", "H -0.09 -2.98 0.70", "H -0.97 1.57 1.20", "H -1.79 -0.03 1.31", "H -2.24 1.12 0.12", "Ir -1.65 -5.47 -3.94", "Ir -2.99 1.54 -3.95", "Ir 1.04 -0.80 -3.95", "Ir -0.29 1.54 -3.95", "Ir 3.75 0.77 -1.81", "Ir 2.40 3.10 -1.80", "Ir -3.02 3.14 -1.81", "Ir -0.30 -6.29 -1.80", "Ir -1.63 -0.80 -3.94", "Ir -0.29 -3.14 -3.98", "Ir -3.00 -3.14 -3.97", "Ir 2.44 -1.60 -1.80", "Ir -4.41 0.77 -1.81", "Ir 1.10 -3.94 -1.82", "Ir -0.29 3.15 -1.80", "Ir -4.38 -3.93 -1.80", "Ir -3.09 -1.56 -1.82", "Ir 2.42 1.56 -4.00"]}, "run_times": ["the ground state of a slab in VASP, in PBEsol and then RPBE and then r²SCAN (77 atoms): 2,618 s on 16 vCPUs (AMD EPYC).", "a core hole of a slab in VASP, in PBEsol and then RPBE and then r²SCAN, 8 runs (77 atoms): 1,317 to 3,100 s each on 16 vCPUs (AMD EPYC)."]}